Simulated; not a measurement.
{"formula": "MnCo", "space_group": "Pm-3m", "property": "Bader charges", "method": {"name": "r²SCAN, with Bader's analysis of the density", "program": "our DFT code", "known_error": "In our tests on over 100 crystals, our DFT code's and VASP's mean charges of an element differed by 0.01 e in the median, and by about 0.3 e at most, in perchlorates, where our DFT code's match a calculation with all the electrons."}, "notes": ["A Bader charge is not an oxidation state: in a salt it's usually smaller, and in an alloy it also counts how the atoms share the space.", "Our own script averages the atoms' charges, and gives any maximum of the density on a bond between two like atoms of a non-metal or metalloid to those atoms.", "Electrons between the atoms, as in an electride, count as an atom's unless the density has a maximum there.", "The remaining notes are on the crystal's structure and ground state.", "r²SCAN puts the magnetic metals Cr, Fe and Co too low in energy beside many of their compounds, so one that has been made can seem unstable, most of all where that element is among its competing phases.", "r²SCAN can give a metal moments that are too large, or that the real one lacks, and can choose the wrong order.", "r²SCAN's large moments on Mn made several metals' volumes over 5% too large in our tests."], "values": {"mean_charges_e": {"Mn": 0.48, "Co": -0.48}, "mean_basin_volumes_Å3": {"Mn": 10.5, "Co": 12.4}}, "structure": {"cell": {"a": 2.841}, "sites": [["Mn", "1a", 0, 0, 0], ["Co", "1b", 0.5, 0.5, 0.5]], "relaxed_in": "r²SCAN", "starting_structure": "a calculated one from the Materials Project"}, "ground_state": {"method": "r²SCAN", "program": "our DFT code", "energy_above_hull_meV_per_atom": 71, "magnetic_order": "ferromagnetic"}, "run_times": {"this_property": ["Our DFT code, r²SCAN single point with Bader charges (2 atoms, 9,826 k-points, spin-polarised): 28 s on 4 vCPUs (Intel Xeon)."]}}